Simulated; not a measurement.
{"formula": "Li2CdGeS4", "space_group": "Pmn2_1", "property": "spontaneous polarisation and its reversal", "method": {"name": "r²SCAN, by the Berry phase along a path from a relaxed non-polar structure, at 0 K", "program": "The DFT code, with our own scripts for that structure, the path, the branch and the barrier", "known_error": "No measurement tests this route's polarisation, but those of 22 ferroelectric phases were typically 28% from the measured ones in our tests."}, "notes": ["The polarisation by this route is the change from the reference, a non-polar structure halfway to the reversed crystal, on the one branch that the Berry phase follows over 7 points of a path from there to the crystal, which are interpolated and not relaxed. It is the charge that this route carries, and one that moves other atoms, or turns whole molecules, can give another size or the opposite sign.", "The reference was relaxed with its symmetry held, and is given with its own axes, origin and order of sites.", "The shifts of the crystal's sites run from the reference to the crystal, and are measured from the mean of the S atoms.", "The reference is the top of the path. Another route could be easier.", "The ideal field comes from the path's steepest slope of the energy against the polarisation, with the whole crystal turning over at once. Real crystals switch at far lower fields, by moving the walls between domains, if they don't break down first.", "Of six far references that were found, DFT was given only the two that a learned potential, PET-OMat, chose after relaxing each itself. No value here is the potential's.", "References were sought only in the crystal's primitive cell. An antipolar order that needs a larger cell wasn't tried, and could lie far lower, even below the crystal.", "The remaining notes are on the crystal's structure and ground state.", "The gap in r²SCAN is typically 20 to 30% too narrow, by our tests."], "caution": "Some of these results are doubtful; see the notes after them.", "values": {"spontaneous_polarisation_μC_per_cm2": null, "switching_barrier_upper_bound_meV_per_atom": 162, "polar_well_depth_upper_bound_meV_per_atom": 158, "ideal_switching_field_upper_bound_MV_per_cm": 39.9, "polarisation_by_this_route_μC_per_cm2": 59.2, "its_components_along_the_axes_μC_per_cm2": {"c": 59.2}, "quanta_between_branches_μC_per_cm2": {"c": 30.1}, "shifts_along_the_polarisation_Å": {"Li": 0.79, "Cd": 0.78, "Ge": 0.8, "S1": 0.14, "S2": -0.18, "S3": 0.02}, "reference_band_gap_eV": 1.19, "reference_energy_above_the_crystal_meV_per_atom": 162, "reference_structure": {"space_group": "Pmmn", "origin_choice": 2, "cell": {"a": 5.447, "b": 8.033, "c": 7.558}, "sites": [["Li", "4e", 0.25, 0.5087, 0.176], ["Cd", "2a", 0.25, 0.25, 0.6404], ["Ge", "2b", 0.25, 0.75, 0.6855], ["S", "2a", 0.25, 0.25, 0.3139], ["S", "2b", 0.25, 0.75, 0.3921], ["S", "4e", 0.25, 0.5154, 0.8381]]}}, "structure": {"cell": {"a": 7.775, "b": 6.856, "c": 6.403}, "sites": [["Li", "4b", 0.2462, 0.1703, 0], ["Cd", "2a", 0, 0.3513, 0.4987], ["Ge", "2a", 0, 0.6738, 1.001], ["S", "2a", 0, 0.365, 0.8981], ["S", "2a", 0, 0.6926, 0.3473], ["S", "4b", 0.2289, 0.8319, 0.8797]], "relaxed_in": "r²SCAN", "starting_structure": "a measured one from the Crystallography Open Database"}, "ground_state": {"method": "r²SCAN", "program": "dft", "energy_above_hull_meV_per_atom": 0, "magnetic_order": "none"}, "notes_on_the_results": {"notes": ["The polarisation is given as this route's and not as the crystal's, since the route breaks covalent bonds of Ge and S, and so doesn't show that a field could reverse the crystal.", "The path has a gap at every point that was calculated.", "Another reference, in space group P2_1/m, lies 158 meV per atom above the crystal, so the polar well is at most that deep. Its unrelaxed path's barrier is 191 meV per atom. By that route the polarisation would be 0.9 μC/cm² along −c, since other atoms end in other places, and so more or less charge is carried across the crystal.", "The search went on to far references, which take a large shear, or a shift of over 1.2 Å for some atom or 0.56 Å as a root mean square. Their paths' values are printed only for comparison, since a real crystal may well not switch by so long a route.", "A far one, in space group Pmna, lies 335 meV per atom above the crystal. Its unrelaxed path's barrier is 335 meV per atom, and it carries 31.0 μC/cm².", "A far one, in space group I4/mmm, lies 271 meV per atom above the crystal. It gives no polarisation, since it has no gap, or one under 0.15 eV, in r²SCAN (whose gaps are usually too narrow).", "References in which each separate covalent group keeps its own atoms were tried too."]}, "run_times": {"this_property": ["r²SCAN relaxation, 6 runs (16 atoms): from 13 s (24 k-points, 5 steps) to 43 s (36 k-points, 12 steps) on 4 vCPUs, summing to 2.7 min.", "r²SCAN relaxation, 3 runs (16 atoms): from 8 s (72 k-points, 4 steps) to 18 s (320 k-points, 4 steps) on 16 vCPUs (AMD EPYC), summing to 42 s.", "r²SCAN single point, 3 runs (16 atoms): from 17 s (120 k-points) to 46 s (126 k-points) on 4 vCPUs, summing to 86 s.", "r²SCAN single point with band energies, 5 runs (16 atoms): from 11 s (36 k-points, bands at 10 k-points) to 63 s (36 k-points, bands at 90 k-points) on 4 vCPUs, summing to 2.2 min.", "r²SCAN single point with band energies, 2 runs (16 atoms): 9 s (24 k-points, bands at 55 k-points) and 14 s (96 k-points, bands at 95 k-points) on 16 vCPUs (AMD EPYC).", "r²SCAN single point with Berry-phase polarisation, 29 runs (16 atoms): from 59 s (5×5×5 k-mesh) to 3.8 min (180 k-points) on 4 vCPUs, summing to 44 min.", "The learned potential PET-OMat, screening of polarisation-switching paths (16 atoms, 6 paths): 32 s on 4 vCPUs (Intel Xeon).", "Together these used 3.7 vCPU-hours."]}}